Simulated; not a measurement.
{"material": "amorphous SiO₂/largely crystalline HfO₂ with an oxide layer of 75% Ce and 25% Sr", "family": "dipole layers between amorphous silica and largely crystalline hafnia", "design": {"dopant": "Sr", "codopant": "Ce", "share": 75}, "added_cations_1e14_per_cm2": {"Ce": 5.44, "Sr": 1.81}, "method": "Learned potentials made this structure. NEP89 quenched the two films, and PET-MAD relaxed them, and then, with every mass set to 25 u, melted the middle of the stack at 5000 K, held it at 3200 K for 4.5 ps, cooled it to 1400 K in 9 ps and then to 100 K, and relaxed it. r²SCAN at 500 eV (PAW, Γ point, dipole correction) then relaxed it for up to 12 steps, towards 0.12 eV/Å. Atoms tagged 0 stayed where the potentials put them, and those tagged 2 moved as one body. The undoped stacks' and crystalline oxides' values were calculated beforehand in the DFT code, with the same PAW files. A threshold shift is the vacuum step of a blank, which is the same stack with a layer of HfO₂, less this stack's.", "check_against_measurements": "This method missed its check: for six elements, differences between mean shifts were 0.32 V off, where 0.25 was allowed and predicting no change gives 0.44. That supports a large change's direction, and not its size. The other quantities are unchecked. No measured shift was compared for Ce. Measured with Sr alone, in other stacks: the most negative of five caps of unknown dose (Kirsch et al., Applied Physics Letters, 2008), whose shifts were 0.25 to 0.6 V in size (Sivasubramani et al., VLSI Symposium 2007).", "limits": "There is no silicon channel, gate metal or fixed charge, and the layer was put at the interface by hand. The potentials have no explicit long-range electrostatics. PET-MAD's energies favour large dipoles more than r²SCAN's do, so it probably exaggerates differences between layers. The slab's free faces can set its gap. The melt's height is fixed by an assumed volume for each oxide, which the added thickness mostly repeats.", "note": "This is one small glass. Its step scatters from glass to glass by 0.6 to 1.2 V, depending on the layer, so only the mean of many is a prediction. A state's shares are as the DFT code divides it among the atoms, and another division would give other shares.", "zero_of_the_shifts": "The blank only adds HfO₂ to HfO₂, which should shift nothing, yet its vacuum step lies 0.26 ± 0.05 V from that of the stack with no layer, for an unknown cause. So the zero of these shifts is unsure by about that much, and those from the blank were mostly more negative than the measured ones.", "threshold_shift_of_all_cells_V": {"mean": -0.599, "standard_error": 0.063, "cells": 122, "mean_from_the_stack_with_no_layer": -0.347}, "left_out_of_the_mean_because": "the gap was under 0.2 eV", "r2SCAN": {"vacuum_step_hafnia_less_silica_eV": 0.285, "slab_gap_eV": 0.066, "highest_filled_state_shares": {"O": 0.95, "Si": 0.0, "Hf": 0.05, "Sr": 0.0, "Ce": 0.0}, "lowest_empty_state_shares": {"O": 0.03, "Si": 0.0, "Hf": 0.0, "Sr": 0.0, "Ce": 0.97}, "threshold_shift_V": -1.975, "largest_force_left_eV_per_angstrom": 0.345, "dopants": {"Ce": {"effective_coordination_number": 5.04, "oxygen_bond_angstrom": 2.221, "share_of_its_oxygens_on_Si": 0.4, "share_of_its_oxygens_on_Hf": 0.6}, "Sr": {"effective_coordination_number": 5.16, "oxygen_bond_angstrom": 2.57, "share_of_its_oxygens_on_Si": 0.56, "share_of_its_oxygens_on_Hf": 0.56}}, "Si_O_Si_bridges": 40, "oxygens_on_one_Si": 16, "O_O_bonds": 0}, "structure_from_the_learned_potentials": {"cell_angstrom": [10.5, 10.5, 29.0], "elements": "O O O O O O O O O Si O O Si Si O Si Si Si O O O O O O O Si O O O O O Si O O O O O O O O O O Si Si Si O Si O O O Si O O O Si Si O O Si Si Si O Si O Si Si O O Si O Si Si O Hf O O O O O O O Hf Hf O O O Hf Hf O Hf O O O Hf Hf O Hf O O O Hf O O O O O O Hf O O O O Hf O O Hf O Hf Hf O O O O Hf O Hf O O O O O Hf O Hf Hf O Hf Hf O Hf O Hf O O O O Sr O O O Sr O O Ce Ce O Ce O O O O O Ce Ce O Ce", "tags": "1001000100101011101011011101100011011110001100100000001011101111101100002221211212211121211222111111121212112122211111221221121112222212212221221111111111111111111111", "positions_angstrom": [[3.238, 1.334, 10.282], [7.977, 2.748, 6.681], [0.426, 9.484, 7.263], [4.205, 0.338, 17.71], [2.584, 2.646, 5.554], [4.185, 0.449, 6.015], [9.515, 9.741, 5.077], [1.505, 5.792, 9.577], [2.039, 4.202, 7.58], [7.746, 1.691, 7.877], [0.295, 9.231, 11.85], [6.371, 1.012, 7.42], [2.396, 0.529, 9.189], [0.568, 9.525, 5.637], [6.067, 4.785, 14.614], [5.214, 4.732, 9.379], [1.548, 5.352, 11.136], [9.56, 9.828, 8.051], [5.448, 9.883, 10.471], [1.297, 8.131, 5.14], [8.552, 6.086, 10.012], [3.016, 9.557, 9.176], [8.597, 4.931, 5.44], [7.322, 10.318, 12.325], [7.871, 2.355, 9.335], [4.293, 2.356, 10.94], [0.085, 3.268, 6.052], [8.528, 6.062, 12.964], [5.393, 5.383, 10.855], [8.351, 9.051, 7.296], [9.152, 0.88, 7.881], [5.559, 10.349, 6.673], [4.8, 10.145, 13.172], [1.288, 3.748, 11.183], [2.138, 6.81, 7.315], [0.887, 0.537, 9.781], [9.511, 9.368, 9.589], [5.642, 1.641, 11.546], [8.898, 4.007, 11.44], [9.245, 4.48, 8.023], [2.243, 1.184, 7.706], [7.773, 6.522, 7.391], [9.101, 5.639, 11.526], [4.448, 6.618, 11.396], [9.147, 3.828, 6.515], [1.614, 5.299, 5.257], [4.803, 4.431, 15.531], [8.038, 7.598, 5.054], [1.598, 0.23, 5.304], [6.657, 4.666, 8.65], [1.607, 3.85, 6.062], [4.051, 5.562, 8.573], [10.165, 6.702, 6.42], [6.602, 9.758, 5.533], [5.767, 0.027, 11.935], [1.216, 6.734, 5.98], [3.723, 3.068, 12.249], [7.456, 1.315, 14.491], [4.558, 9.068, 9.406], [2.69, 1.112, 6.136], [7.926, 10.396, 13.87], [2.937, 6.0, 11.721], [10.278, 10.224, 10.738], [4.377, 7.623, 10.1], [0.343, 9.436, 13.498], [8.066, 5.465, 8.571], [4.704, 3.235, 9.642], [9.545, 1.055, 11.296], [8.619, 6.443, 6.018], [5.19, 9.317, 7.905], [2.451, 5.576, 8.328], [8.099, 9.102, 5.684], [5.56, 3.97, 22.129], [4.09, 7.471, 23.516], [2.794, 2.224, 23.891], [1.922, 3.561, 18.045], [5.236, 9.22, 23.942], [1.706, 5.693, 20.325], [4.279, 9.323, 19.885], [8.089, 3.972, 21.939], [3.696, 7.699, 14.756], [6.676, 5.72, 22.42], [1.425, 2.224, 22.416], [1.606, 2.276, 20.368], [1.628, 7.24, 18.275], [9.292, 5.72, 19.621], [1.427, 9.222, 22.414], [5.607, 9.314, 18.253], [10.488, 2.22, 23.943], [3.133, 0.443, 19.813], [9.164, 5.706, 15.888], [2.795, 9.225, 23.889], [2.793, 5.726, 23.89], [4.09, 0.47, 23.519], [8.129, 3.926, 19.778], [4.163, 5.5, 19.702], [2.834, 3.99, 19.881], [0.197, 6.061, 11.751], [6.863, 5.769, 20.301], [4.187, 7.52, 18.18], [10.26, 6.066, 14.344], [2.84, 7.472, 21.932], [1.758, 9.221, 20.162], [5.234, 5.72, 23.941], [1.692, 10.281, 13.77], [8.044, 5.723, 23.895], [6.963, 2.22, 20.299], [2.888, 7.113, 16.502], [0.31, 3.973, 22.13], [9.464, 9.281, 19.925], [0.311, 7.473, 22.129], [10.488, 9.222, 23.942], [9.34, 7.472, 23.522], [5.251, 7.231, 12.625], [9.425, 2.23, 20.174], [3.415, 2.112, 17.279], [9.502, 7.713, 17.938], [8.294, 7.577, 19.742], [4.088, 3.97, 23.52], [8.09, 0.472, 21.937], [3.962, 2.334, 19.357], [8.046, 2.224, 23.896], [8.091, 7.471, 21.937], [0.283, 2.212, 18.747], [2.732, 1.628, 15.464], [6.677, 2.222, 22.421], [1.273, 6.065, 15.919], [6.972, 0.283, 18.18], [9.626, 0.674, 18.09], [2.839, 0.472, 21.933], [5.562, 0.472, 22.129], [9.342, 0.471, 23.52], [0.311, 0.472, 22.125], [1.425, 5.724, 22.416], [2.951, 7.425, 19.806], [5.236, 2.221, 23.946], [6.678, 9.222, 22.419], [8.168, 0.491, 19.796], [5.564, 7.471, 22.128], [9.34, 3.971, 23.523], [8.045, 9.224, 23.894], [5.736, 5.846, 18.51], [2.837, 3.972, 21.935], [10.487, 5.722, 23.944], [4.65, 5.699, 16.59], [6.941, 9.225, 20.269], [7.023, 3.303, 12.969], [0.267, 7.98, 14.156], [3.379, 4.297, 14.772], [1.776, 0.785, 18.287], [7.377, 2.219, 16.756], [0.544, 4.22, 13.941], [9.557, 10.344, 13.904], [10.376, 5.67, 17.669], [0.404, 9.292, 18.2], [4.988, 3.078, 16.454], [9.918, 2.714, 10.085], [2.165, 9.016, 16.458], [6.865, 4.246, 18.201], [5.375, 8.977, 16.2], [6.829, 7.526, 18.279], [7.45, 8.957, 14.502], [5.962, 7.512, 14.628], [2.118, 2.984, 13.694], [9.48, 3.591, 18.007], [3.483, 9.953, 15.01]]}, "structure_after_r2SCAN": {"cell_angstrom": [10.5, 10.5, 29.0], "elements": "O O O O O O O O O Si O O Si Si O Si Si Si O O O O O O O Si O O O O O Si O O O O O O O O O O Si Si Si O Si O O O Si O O O Si Si O O Si Si Si O Si O Si Si O O Si O Si Si O Hf O O O O O O O Hf Hf O O O Hf Hf O Hf O O O Hf Hf O Hf O O O Hf O O O O O O Hf O O O O Hf O O Hf O Hf Hf O O O O Hf O Hf O O O O O Hf O Hf Hf O Hf Hf O Hf O Hf O O O O Sr O O O Sr O O Ce Ce O Ce O O O O O Ce Ce O Ce", "tags": "1001000100101011101011011101100011011110001100100000001011101111101100002221211212211121211222111111121212112122211111221221121112222212212221221111111111111111111111", "positions_angstrom": [[3.116, 1.443, 10.303], [7.977, 2.748, 6.681], [0.426, 9.484, 7.263], [3.62, 0.744, 17.671], [2.584, 2.646, 5.554], [4.185, 0.449, 6.015], [9.515, 9.741, 5.077], [1.447, 5.808, 9.522], [2.039, 4.202, 7.58], [7.746, 1.691, 7.877], [0.174, 9.318, 11.865], [6.371, 1.012, 7.42], [2.356, 0.569, 9.206], [0.568, 9.525, 5.637], [5.904, 4.663, 14.792], [5.214, 4.752, 9.395], [1.464, 5.476, 11.096], [9.56, 9.828, 8.051], [5.407, 9.911, 10.503], [1.297, 8.131, 5.14], [8.525, 6.156, 9.966], [3.014, 9.619, 9.208], [8.597, 4.931, 5.44], [7.269, 10.402, 12.342], [7.849, 2.376, 9.327], [4.201, 2.423, 10.977], [0.085, 3.268, 6.052], [8.421, 6.251, 12.874], [5.372, 5.433, 10.866], [8.351, 9.051, 7.296], [9.152, 0.88, 7.881], [5.559, 10.349, 6.673], [4.801, 10.124, 13.24], [1.168, 3.874, 11.206], [2.138, 6.81, 7.315], [0.829, 0.559, 9.754], [9.472, 9.375, 9.585], [5.51, 1.666, 11.598], [8.839, 4.128, 11.42], [9.245, 4.48, 8.023], [2.243, 1.184, 7.706], [7.773, 6.522, 7.391], [9.054, 5.768, 11.498], [4.396, 6.67, 11.395], [9.147, 3.828, 6.515], [1.614, 5.299, 5.257], [4.48, 4.771, 15.519], [8.038, 7.598, 5.054], [1.598, 0.23, 5.304], [6.657, 4.666, 8.65], [1.607, 3.85, 6.062], [4.051, 5.562, 8.573], [10.165, 6.702, 6.42], [6.602, 9.758, 5.533], [5.704, 0.067, 11.976], [1.216, 6.734, 5.98], [3.65, 3.21, 12.241], [7.315, 1.648, 14.37], [4.547, 9.1, 9.414], [2.69, 1.112, 6.136], [7.814, 10.689, 13.893], [2.87, 6.061, 11.662], [10.212, 10.274, 10.71], [4.354, 7.642, 10.07], [0.205, 9.682, 13.482], [8.066, 5.465, 8.571], [4.706, 3.258, 9.674], [9.477, 1.112, 11.243], [8.619, 6.443, 6.018], [5.19, 9.317, 7.905], [2.451, 5.576, 8.328], [8.099, 9.102, 5.684], [4.935, 4.457, 22.044], [3.465, 7.957, 23.431], [2.17, 2.71, 23.806], [1.336, 4.01, 17.987], [4.612, 9.707, 23.857], [1.103, 6.162, 20.2], [3.675, 9.737, 19.845], [7.465, 4.458, 21.854], [3.36, 8.182, 14.726], [6.052, 6.207, 22.335], [0.801, 2.71, 22.332], [0.985, 2.754, 20.29], [1.133, 7.746, 18.162], [8.712, 6.186, 19.621], [0.802, 9.709, 22.329], [5.095, 9.81, 18.267], [9.863, 2.707, 23.858], [2.522, 0.855, 19.774], [8.828, 6.12, 15.865], [2.171, 9.712, 23.804], [2.169, 6.213, 23.805], [3.465, 0.957, 23.434], [7.541, 4.396, 19.712], [3.563, 5.954, 19.53], [2.253, 4.454, 19.82], [0.134, 6.228, 11.654], [6.25, 6.269, 20.21], [3.688, 7.984, 18.064], [10.016, 6.35, 14.393], [2.215, 7.959, 21.847], [1.145, 9.694, 20.062], [4.61, 6.206, 23.857], [1.528, 10.607, 13.614], [7.42, 6.21, 23.811], [6.35, 2.717, 20.215], [2.442, 7.558, 16.416], [-0.315, 4.459, 22.045], [8.857, 9.77, 19.833], [-0.314, 7.959, 22.044], [9.864, 9.709, 23.857], [8.716, 7.958, 23.437], [5.096, 7.281, 12.669], [8.82, 2.697, 20.108], [2.821, 2.532, 17.308], [8.996, 8.123, 17.921], [7.734, 8.04, 19.675], [3.464, 4.456, 23.435], [7.465, 0.958, 21.852], [3.348, 2.757, 19.344], [7.422, 2.71, 23.812], [7.467, 7.957, 21.853], [-0.311, 2.668, 18.687], [2.309, 2.068, 15.405], [6.053, 2.709, 22.337], [0.956, 6.325, 15.936], [6.382, 0.828, 18.095], [9.047, 1.146, 18.015], [2.215, 0.959, 21.848], [4.937, 0.959, 22.045], [8.718, 0.957, 23.435], [-0.314, 0.958, 22.041], [0.8, 6.21, 22.331], [2.4, 7.888, 19.715], [4.612, 2.708, 23.861], [6.053, 9.708, 22.334], [7.573, 0.992, 19.712], [4.939, 7.958, 22.044], [8.715, 4.458, 23.438], [7.421, 9.711, 23.81], [5.21, 6.329, 18.419], [2.213, 4.459, 21.85], [9.862, 6.209, 23.859], [4.35, 6.19, 16.383], [6.32, 9.718, 20.152], [6.749, 3.603, 12.892], [0.101, 8.25, 14.179], [3.157, 4.724, 14.574], [1.192, 1.239, 18.207], [6.892, 2.791, 16.586], [0.248, 4.504, 13.904], [9.447, 10.628, 13.886], [9.936, 6.11, 17.733], [-0.176, 9.765, 18.115], [4.38, 3.532, 16.6], [9.849, 2.797, 10.126], [1.704, 9.445, 16.328], [6.34, 4.742, 18.108], [4.988, 9.554, 16.154], [6.308, 8.014, 18.176], [7.306, 9.357, 14.694], [5.606, 8.108, 14.648], [1.89, 3.332, 13.632], [8.935, 4.087, 17.974], [3.138, 10.41, 15.066]]}, "run_times": ["melt and quench of 2 cells with the learned potential PET-MAD, 64 runs (166 atoms): 2,033 to 5,588 s each on 4 vCPUs (AMD EPYC, Intel Xeon).", "r²SCAN relaxation, 128 runs (166 atoms): 487 to 14,001 s each on 16 vCPUs (AMD EPYC, Intel Xeon).", "HSE06 single point, 4 runs (166 atoms): 531 to 1,068 s each on 16 vCPUs (AMD EPYC, Intel Xeon)."]}